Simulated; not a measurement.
{"formula": "Sc4C3", "space_group": "I-43d", "property": "phonon spectrum", "method": {"name": "harmonic phonons by finite displacements in r²SCAN", "program": "The DFT code for the forces and phonopy 4.13 for the interpolation, with our own scripts for the force constants and sums", "known_error": "In our tests of r²SCAN on insulators without moments, the highest optical frequency at Γ, without any longitudinal shift, was typically 1.3% from the measured one (91 crystals) and the entropy at 298 K 1.2% (62), with nine in ten within about 6 and 4%, but one soft polar mode was 30% too low."}, "notes": ["The force constants are from frozen waves at 3 distinct wavevectors, on a superlattice that is at least 12 Å across.", "The LO–TO splitting is from Born charges and ε∞ found by perturbation theory with r²SCAN.", "The optical frequencies at Γ are without the shift of the longitudinal modes.", "The sums over the modes are given whether or not the crystal survives to each temperature, and leave out anharmonicity and thermal expansion.", "An instability between the calculated wavevectors could be missed, as could a weak one to a uniform strain.", "The Debye temperature is that of a Debye spectrum with the same mean frequency, and can lie far from the usual one, which rests on the sound waves.", "The dispersion's lines are in the reciprocal axes of the conventional cell, and run from Γ up to the wave that doubles the primitive cell. A point with * is interpolated, which is least sure for the lowest branches, and can make a real mode imaginary. At ζ = 0 the longitudinal modes have their shift for that direction.", "The remaining notes are on the crystal's structure and ground state.", "In an intermetallic compound, boride, carbide or silicide of a transition metal, the gap in r²SCAN can be too wide as well as too narrow."], "structure": {"cell": {"a": 7.203}, "sites": [["Sc", "16c", 0.0491, 0.0491, 0.0491], ["C", "12a", 0.375, 0, 0.25]], "relaxed_in": "r²SCAN", "starting_structure": "a calculated one from the Materials Project"}, "values": {"has_imaginary_modes": false, "highest_frequency_cm-1": 660, "optical_frequencies_at_gamma_cm-1": [154, 154, 154, 174, 174, 180, 180, 180, 188, 188, 188, 210, 272, 273, 273, 273, 324, 324, 324, 332, 332, 376, 376, 376, 408, 412, 412, 485, 485, 485, 514, 514, 514, 594, 594, 594, 604, 604, 604], "highest_longitudinal_frequency_at_gamma_cm-1": 660, "frequencies_at_zone_boundary_cm-1": {"N": [124, 124, 124, 124, 173, 173, 189, 189, 199, 199, 216, 216, 234, 234, 254, 254, 277, 277, 285, 285, 293, 293, 347, 347, 352, 352, 379, 379, 389, 389, 492, 492, 505, 505, 539, 539, 551, 551, 627, 627, 648, 648], "H": [171, 171, 171, 171, 171, 171, 174, 174, 174, 174, 217, 217, 245, 245, 245, 245, 245, 245, 303, 303, 303, 303, 303, 303, 376, 376, 376, 376, 376, 376, 500, 500, 500, 500, 579, 579, 592, 592, 592, 592, 592, 592]}, "dispersion_cm-1": {"(ζ, 0, 0)": {"ζ = 0": [0, 0, 0, 154, 154, 166, 174, 174, 180, 180, 180, 188, 188, 210, 212, 272, 273, 273, 273, 324, 324, 332, 332, 376, 376, 376, 383, 408, 412, 412, 485, 485, 514, 514, 514, 545, 594, 594, 604, 604, 604, 660], "ζ = 1/2*": [95, 95, 132, 140, 163, 163, 173, 189, 189, 194, 211, 233, 233, 237, 244, 258, 258, 258, 269, 302, 306, 306, 334, 357, 366, 366, 371, 381, 393, 399, 489, 489, 509, 509, 535, 562, 562, 565, 608, 625, 625, 644], "ζ = 1": [171, 171, 171, 171, 171, 171, 174, 174, 174, 174, 217, 217, 245, 245, 245, 245, 245, 245, 303, 303, 303, 303, 303, 303, 376, 376, 376, 376, 376, 376, 500, 500, 500, 500, 579, 579, 592, 592, 592, 592, 592, 592]}, "(ζ, ζ, 0)": {"ζ = 0": [0, 0, 0, 154, 154, 166, 174, 174, 180, 180, 180, 188, 188, 210, 212, 272, 273, 273, 273, 324, 324, 332, 332, 376, 376, 376, 383, 408, 412, 412, 485, 485, 514, 514, 514, 545, 594, 594, 604, 604, 604, 660], "ζ = 1/4*": [69, 69, 113, 154, 159, 163, 173, 182, 184, 188, 202, 211, 216, 222, 227, 252, 262, 274, 274, 305, 324, 332, 336, 359, 368, 369, 379, 395, 398, 398, 487, 490, 510, 511, 522, 546, 563, 568, 613, 625, 630, 657], "ζ = 1/2": [124, 124, 124, 124, 173, 173, 189, 189, 199, 199, 216, 216, 234, 234, 254, 254, 277, 277, 285, 285, 293, 293, 347, 347, 352, 352, 379, 379, 389, 389, 492, 492, 505, 505, 539, 539, 551, 551, 627, 627, 648, 648]}, "(ζ, ζ, ζ)": {"ζ = 0": [0, 0, 0, 154, 154, 166, 174, 174, 180, 180, 180, 188, 188, 210, 212, 272, 273, 273, 273, 324, 324, 332, 332, 376, 376, 376, 383, 408, 412, 412, 485, 485, 514, 514, 514, 545, 594, 594, 604, 604, 604, 660], "ζ = 1/2*": [158, 158, 158, 158, 182, 182, 182, 182, 196, 196, 196, 196, 246, 246, 246, 246, 248, 248, 296, 296, 326, 326, 326, 326, 354, 354, 377, 377, 377, 377, 499, 499, 508, 508, 530, 530, 530, 530, 648, 648, 648, 648], "ζ = 1": [171, 171, 171, 171, 171, 171, 174, 174, 174, 174, 217, 217, 245, 245, 245, 245, 245, 245, 303, 303, 303, 303, 303, 303, 376, 376, 376, 376, 376, 376, 500, 500, 500, 500, 579, 579, 592, 592, 592, 592, 592, 592]}}, "density_of_states": {"bin_width_cm-1": 40, "percent_of_modes": [0, 1, 2, 7, 13, 10, 12, 6, 8, 11, 0, 0, 10, 7, 2, 7, 3]}, "mean_frequency_cm-1": 342, "mean_frequency_by_element_cm-1": {"Sc": 257, "C": 455}, "debye_temperature_of_the_mean_frequency_K": 656, "widest_gap_cm-1": 73, "branch_groups": [{"branches": 30, "range_cm-1": [0, 412], "kinetic_energy_percent": {"Sc": 77, "C": 23}}, {"branches": 12, "range_cm-1": [485, 660], "kinetic_energy_percent": {"C": 93}}], "zero_point_energy_meV_per_atom": 63.6, "vibrational_free_energy_meV_per_atom": {"50 K": 64, "100 K": 63, "200 K": 55, "298 K": 40, "600 K": -44, "1000 K": -211}, "vibrational_entropy_J_per_K_mol_atoms": {"50 K": 0.6, "100 K": 3.4, "200 K": 11.3, "298 K": 18.4, "600 K": 33.7, "1000 K": 45.9}, "isochoric_heat_capacity_J_per_K_mol_atoms": {"50 K": 1.8, "100 K": 7.3, "200 K": 15.6, "298 K": 19.6, "600 K": 23.4, "1000 K": 24.3}, "isochoric_specific_heat_at_298_K_J_per_g_K": 0.635, "mean_on_site_force_constant_N_per_m": {"Sc": 202, "C": 163}, "rms_displacement_along_one_axis_at_298_K_Å": {"Sc": 0.067, "C": 0.085}, "rms_displacement_along_one_axis_at_0_K_Å": {"Sc": 0.041, "C": 0.061}}, "ground_state": {"method": "r²SCAN", "program": "dft", "energy_above_hull_meV_per_atom": 0, "magnetic_order": "none"}, "notes_on_the_results": {"notes": ["The zone's boundary is listed only where a wave doubles the cell. The softest mode there has 73% of its kinetic energy on Sc and 27% on C, and moves the atoms mostly across the wavevector. C moves furthest."]}, "run_times": {"this_property": ["r²SCAN single point (14 atoms, 256 k-points): 21 s on 4 vCPUs (Intel Xeon).", "r²SCAN single point, 17 runs: from 11 s (14 atoms, 256 k-points) to 51 s (28 atoms, 128 k-points) on 16 vCPUs, summing to 7.0 min.", "r²SCAN DFPT permittivity and Born charges with their ground state (14 atoms, 6×6×6 k-mesh, 8×8×8 k-mesh for the field's response in a reduced basis): 2.6 min on 16 vCPUs (Intel Xeon).", "phonopy, phonon spectrum and thermal properties from given force constants (14 atoms): 2 s on 4 vCPUs (Intel Xeon).", "phonopy, phonon density of states from given force constants (14 atoms): 1 s on 4 vCPUs (Intel Xeon).", "phonopy, phonon dispersion from given force constants (14 atoms): 1 s on 4 vCPUs (Intel Xeon).", "Together these used 2.6 vCPU-hours."]}}